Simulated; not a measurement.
{"formula": "V12Au3Ge", "space_group": "Pmmm", "property": "magnetic ground state among collinear orders", "method": {"name": "r²SCAN", "program": "dft", "known_error": "On metals of V to Ni other than oxides and halides in our tests, it told rightly whether a magnet has a net moment or is an antiferromagnet in 82 of 96, made strong magnets' net moments 14% too large on average, and gave moments to 13 of 22 that have no magnetic order. Its competing phases and elements may have used any of our builds. Put on one zero, their energies agreed within 0.13 meV per atom in nine of ten, but about one magnetic run in fifty ended in another state."}, "notes": ["The moments are spins alone, and a site's is that within a sphere whose radius is about 0.4 of its atom's shortest bond.", "A label such as V1 counts that element's sites, in the structure's order.", "The values with spin–orbit coupling rest on a further run, with no atom moved and the spins started along c. All the others leave it out.", "Plain r²SCAN's moments in the antiferromagnetic metals that we tested were about right where the measured ones are large, but 1 to 2 μB too high where those are about 2 μB or less. Plain r²SCAN also gives moments, small or large, to many metals that have no magnetic order."], "caution": "Some of these results are doubtful; see the notes after them.", "structure": {"cell": {"a": 4.862, "b": 4.852, "c": 9.715}, "sites": [["V", "2i", 0.2497, 0, 0], ["V", "2j", 0.2554, 0, 0.5], ["V", "2r", 0, 0.5, 0.1233], ["V", "2r", 0, 0.5, 0.3746], ["V", "4v", 0.5, 0.2517, 0.2554], ["Au", "1f", 0.5, 0.5, 0], ["Au", "2q", 0, 0, 0.25], ["Ge", "1h", 0.5, 0.5, 0.5]], "relaxed_in": "r²SCAN", "starting_structure": "a calculated one from the Alexandria database"}, "values": {"magnetic_order": "antiferromagnetic", "kind_of_order_is_decided_in_this_method": false, "net_moment_μB_per_formula_unit": 0.0, "site_moments_μB": {"V1": [1.2, -1.2], "V2": [1.15, -1.15], "V3": [1.08, -1.08], "V4": [1.15, -1.15], "V5": [1.09, -1.09, 0.69, -0.69]}, "with_spin_orbit": {"sizes_of_spin_moments_μB": {"V": {"from": 0.7, "to": 1.19}}}, "without_it_on_the_same_k_points": {"sizes_of_spin_moments_μB": {"V": {"from": 0.7, "to": 1.2}}}, "list_of_orders": [{"order": "spins opposed in all of the V2–V2 pairs at 2.35 Å, half of the V5–V5 pairs at 2.40 Å, half at 2.43 Å and half at 4.67 Å", "energy_meV_per_magnetic_atom": -22}, {"order": "the ground state's order (spins opposed in all of the V2–V2 pairs at 2.35 Å, all of the V5–V5 pairs at 2.40 Å, all at 2.43 Å and all at 4.67 Å)", "energy_meV_per_magnetic_atom": -22}, {"order": "spins opposed in all of the V2–V2 pairs at 2.35 Å, none of the V5–V5 pairs at 2.40 Å, none at 2.43 Å and all at 4.67 Å (0.5 to 1.1 μB on V)", "energy_meV_per_magnetic_atom": -22}, {"order": "parallel spins (0.2 to 0.6 μB on only 5/6 of the V)", "energy_meV_per_magnetic_atom": 0}]}, "ground_state": {"method": "r²SCAN", "program": "dft", "energy_above_hull_meV_per_atom": 5}, "notes_on_the_results": {"notes": ["By their coarse meshes of k-points, the list's energies can be several meV off.", "The magnetic order is undecided, since the lowest states are too close to rank with confidence. One of them has a net moment of 0.8 μB per formula unit, and the values are for another. Spins are opposed in all of the V2–V2 pairs at 2.38 Å and in all of the V3–V3 pairs at 2.39 Å.", "This is the lowest state found from 62 collinear starts. The list's distances and energies, per V, are from rougher runs with fewer k-points, on the structure relaxed from parallel spins. With the two compared states relaxed and with the full k-points, this state lies 31 meV per V below parallel spins. The order that is lowest in the list ends 1.1 meV per V above this one. The list leaves out further states, from −20 up.", "In its magnetic order, a distortion strains the crystal by up to 0.2% and shifts atoms by up to 0.05 Å, which is averaged out in the structure that is given."]}}